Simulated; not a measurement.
{"formula": "ThGeTe", "space_group": "I4/mmm", "property": "plasma frequency and Fermi velocity", "method": {"name": "r²SCAN+rVV10", "program": "The DFT code and BoltzTraP2 26.3.1", "known_error": "In our tests on 28 metals, its plasma frequencies missed the measured ones by 13% in the median and were mostly too high, most of all in the magnets Fe and FeSn, at 1.7 and 2.6 times the measured."}, "notes": ["The remaining notes are on the crystal's structure and ground state.", "A real form can lie above another if it is made at high pressure or temperature. DFT can also misrank two forms, as r²SCAN puts rutile above anatase, and hcp Co above bcc."], "caution": "Some of these results are doubtful; see the notes after them.", "structure": {"cell": {"a": 4.217, "c": 18.27}, "sites": [["Th", "4e", 0, 0, 0.1227], ["Ge", "4c", 0, 0.5, 0], ["Te", "4e", 0, 0, 0.3111]], "relaxed_in": "r²SCAN+rVV10", "starting_structure": "a calculated one from the Materials Project"}, "values": {"plasma_frequency_eV": null, "rms_fermi_velocity_1e5_m_per_s": null, "resistivity_times_mean_free_path_1e-16_ohm_m2": null}, "ground_state": {"method": "r²SCAN+rVV10", "program": "dft", "energy_above_hull_meV_per_atom": 9, "magnetic_order": "none"}, "notes_on_the_results": {"notes": ["The sums over the Fermi surface are at 300 K, without spin–orbit coupling. The plasma frequency is Drude's, unscreened. All electrons are taken to have one mean free path λ, which isn't calculated. Correlations that make electrons heavier are left out. The figures below failed a check, so they are only a guide, and aren't given as values.", "The plasma frequency is 3.79 eV in the ab plane and 1.69 along c, with a root mean square of 3.25. The root-mean-square velocity is 7.02 × 10⁵ m/s. On their own k-mesh, these sums have 0.22 states per eV and atom at the Fermi level.", "The resistivity times λ is 26.6 × 10⁻¹⁶ Ω m² in the ab plane and 113 along c, with a harmonic mean of 35.7.", "These figures aren't quite converged: between the two densest k-meshes that were used, the lowest, the middle and the highest plasma frequency differ by 0.00, 0.20 and 0.20 eV, and their root mean square by 5%.", "These figures fail our check of the slopes at some points, where the interpolated ones are about 7% too shallow.", "The remaining notes are on the crystal's structure and ground state.", "The crystal lies 9 meV per atom above another structure of this formula, one from our own calculations in space group Imm2."]}, "run_times": {"this_property": ["r²SCAN+rVV10 single point with band energies (6 atoms, 400 k-points, bands at 60 k-points): 18 s on 4 vCPUs (AMD EPYC).", "r²SCAN+rVV10 single point with band energies, 18 runs (6 atoms, 400 k-points): from 10 s (bands at 320 k-points) to 48 s (bands at 2,904 k-points) on 16 vCPUs (AMD EPYC), summing to 8.0 min.", "BoltzTraP2, band interpolation and Boltzmann transport, 5 runs (6 atoms): from 6 s (2 bands, 60 irreducible k-points) to 37 s (3 bands, 2,044 irreducible k-points) on 4 vCPUs (AMD EPYC), summing to 66 s.", "BoltzTraP2, band interpolation and Boltzmann transport, 2 runs (6 atoms, 3 bands): 2.3 min (5,808 irreducible k-points) and 26 min (16,422 irreducible k-points) on 32 vCPUs.", "Together these used 17 vCPU-hours."]}}